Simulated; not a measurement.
{"formula": "CaYAuTe3", "space_group": "P2_1/m", "property": "Bader charges", "method": {"name": "r²SCAN+rVV10, with Bader's analysis of the density", "program": "our DFT code", "known_error": "In our tests on over 100 crystals, our DFT code's and VASP's mean charges of an element differed by 0.01 e in the median, and by about 0.3 e at most, in perchlorates, where our DFT code's match a calculation with all the electrons."}, "notes": ["Sites are numbered by element in the order of the structure's list, and are given only where an element's atoms differ by 0.05 e or more.", "A Bader charge is not an oxidation state: in a salt it's usually smaller, and in an alloy it also counts how the atoms share the space.", "Our own script averages the atoms' charges, and gives any maximum of the density on a bond between two like atoms of a non-metal or metalloid to those atoms.", "The values leave out spin–orbit coupling.", "The remaining notes are on the crystal's structure and ground state.", "Without spin–orbit coupling, a narrow gap in r²SCAN+rVV10 of a compound of Sb, Te, Hg or Tl can be too wide as well as too narrow."], "values": {"mean_charges_e": {"Ca": 1.48, "Y": 1.85, "Au": -0.39, "Te": -0.98}, "charges_of_unlike_sites_e": {"Te1": -0.98, "Te2": -1.32, "Te3": -0.65}, "mean_basin_volumes_Å3": {"Ca": 15.0, "Y": 15.9, "Au": 24.2, "Te": 40.2}}, "structure": {"cell": {"a": 8.352, "b": 4.255, "c": 10.148, "beta": 103.1}, "sites": [["Ca", "2e", 0.209, 0.25, 0.2808], ["Y", "2e", 0.6814, 0.25, 0.1737], ["Au", "2e", 0.0927, 0.25, 0.586], ["Te", "2e", 0.0659, 0.25, 0.8524], ["Te", "2e", 0.5881, 0.25, 0.8557], ["Te", "2e", 0.7128, 0.25, 0.4776]], "relaxed_in": "r²SCAN+rVV10", "starting_structure": "a calculated one from the Open Quantum Materials Database"}, "ground_state": {"method": "r²SCAN+rVV10", "program": "our DFT code", "energy_above_hull_meV_per_atom": 32, "magnetic_order": "none"}, "run_times": {"this_property": ["Our DFT code, r²SCAN+rVV10 single point with Bader charges (12 atoms, 120 k-points): 17 s on 16 vCPUs (AMD EPYC)."]}}